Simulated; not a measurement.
{"formula": "BaAl4Sb2O12", "space_group": "I4/m", "property": "shifts of the vibrations at Γ with pressure", "method": {"name": "harmonic modes at Γ, from force constants by perturbation theory in r²SCAN, in cells with 2% less and more volume, with the shape and atoms relaxed", "program": "The DFT code, with our own scripts for the modes and their slopes", "known_error": "In our tests on 14 insulators without moments, half of 62 measured slopes, all under 10 cm⁻¹ per GPa, were met within 0.4, and nine in ten within 1.1."}, "notes": ["A Grüneisen parameter is −d ln ν/d ln V, and a slope is that times the frequency over the bulk modulus, both at zero pressure and 0 K.", "In our tests, two codes' Grüneisen parameters differed by up to 0.15 for lines above 170 cm⁻¹, and mostly by up to 0.4 for those from 90 to 150, and none under 90 was compared. For a line near 90 cm⁻¹ that pressure softens fast, they were −5.9 and −4.4.", "Polar modes are taken at their transverse frequencies.", "The values leave out spin–orbit coupling.", "The remaining notes are on the crystal's structure and ground state.", "The gap in r²SCAN is typically 20 to 30% too narrow, by our tests."], "structure": {"cell": {"a": 9.88, "c": 8.784}, "sites": [["Ba", "4e", 0, 0, 0.2153], ["Al", "16i", 0.1499, 0.3341, 0.1654], ["Sb", "8h", 0.1628, 0.6495, 0], ["O", "8h", 0.1495, 0.1997, 0], ["O", "8h", 0.1582, 0.4525, 0], ["O", "16i", 0.0382, 0.6688, 0.1743], ["O", "16i", 0.1564, 0.2024, 0.3315]], "relaxed_in": "r²SCAN", "starting_structure": "a calculated one from the Materials Project"}, "values": {"highest_mode_slope_cm-1_per_GPa": 6.3, "highest_mode_gruneisen_parameter": 1.24, "least_gruneisen_parameter_of_modes_from_50_cm-1": -0.41, "modes": [{"frequency_cm-1": 66, "symmetry": "Au", "allowed_in": "infrared", "gruneisen_parameter": 3.4, "slope_cm-1_per_GPa": 1.4, "kinetic_energy_and_motion": "Ba 80%"}, {"frequency_cm-1": 84, "symmetry": "Eg", "allowed_in": "Raman", "gruneisen_parameter": 3.7, "slope_cm-1_per_GPa": 1.9, "kinetic_energy_and_motion": "Ba 99%"}, {"frequency_cm-1": 95, "symmetry": "Ag", "allowed_in": "Raman", "gruneisen_parameter": 1.8, "slope_cm-1_per_GPa": 1.0, "kinetic_energy_and_motion": "Ba 94%"}, {"frequency_cm-1": 97, "symmetry": "Eu", "allowed_in": "infrared", "gruneisen_parameter": 3.6, "slope_cm-1_per_GPa": 2.1, "kinetic_energy_and_motion": "Ba 78%"}, {"frequency_cm-1": 140, "symmetry": "Bg", "allowed_in": "Raman", "gruneisen_parameter": 0.0, "slope_cm-1_per_GPa": 0.0, "kinetic_energy_and_motion": "Sb 68%, O 30%"}, {"frequency_cm-1": 147, "symmetry": "Ag", "allowed_in": "Raman", "gruneisen_parameter": 0.4, "slope_cm-1_per_GPa": 0.4, "kinetic_energy_and_motion": "Sb 74%, O 17%"}, {"frequency_cm-1": 159, "symmetry": "Bu", "allowed_in": "neither Raman nor infrared", "gruneisen_parameter": 0.6, "slope_cm-1_per_GPa": 0.6, "kinetic_energy_and_motion": "Sb 63%, O 23%"}, {"frequency_cm-1": 172, "symmetry": "Eu", "allowed_in": "infrared", "gruneisen_parameter": 0.47, "slope_cm-1_per_GPa": 0.5, "kinetic_energy_and_motion": "Sb 79%"}, {"frequency_cm-1": 174, "symmetry": "Bg", "allowed_in": "Raman", "gruneisen_parameter": -0.41, "slope_cm-1_per_GPa": -0.4, "kinetic_energy_and_motion": "O 74%"}, {"frequency_cm-1": 179, "symmetry": "Ag", "allowed_in": "Raman", "gruneisen_parameter": 0.56, "slope_cm-1_per_GPa": 0.6, "kinetic_energy_and_motion": "Sb 74%"}, {"frequency_cm-1": 192, "symmetry": "Eg", "allowed_in": "Raman", "gruneisen_parameter": 0.66, "slope_cm-1_per_GPa": 0.8, "kinetic_energy_and_motion": "Sb 68%, O 17%"}, {"frequency_cm-1": 193, "symmetry": "Bg", "allowed_in": "Raman", "gruneisen_parameter": 0.39, "slope_cm-1_per_GPa": 0.5, "kinetic_energy_and_motion": "Sb 67%, O 26%"}, {"frequency_cm-1": 221, "symmetry": "Au", "allowed_in": "infrared", "gruneisen_parameter": -0.1, "slope_cm-1_per_GPa": -0.1, "kinetic_energy_and_motion": "O 81%, Al 18%"}, {"frequency_cm-1": 242, "symmetry": "Bu", "allowed_in": "neither Raman nor infrared", "gruneisen_parameter": 0.36, "slope_cm-1_per_GPa": 0.5, "kinetic_energy_and_motion": "O 52%, Al 47%"}, {"frequency_cm-1": 242, "symmetry": "Ag", "allowed_in": "Raman", "gruneisen_parameter": 0.19, "slope_cm-1_per_GPa": 0.3, "kinetic_energy_and_motion": "O 73%, Al 24%"}, {"frequency_cm-1": 257, "symmetry": "Bu", "allowed_in": "neither Raman nor infrared", "gruneisen_parameter": 0.86, "slope_cm-1_per_GPa": 1.4, "kinetic_energy_and_motion": "O 53%, Al 47%"}, {"frequency_cm-1": 261, "symmetry": "Eg", "allowed_in": "Raman", "gruneisen_parameter": 0.72, "slope_cm-1_per_GPa": 1.2, "kinetic_energy_and_motion": "O 58%, Al 41%"}, {"frequency_cm-1": 269, "symmetry": "Eu", "allowed_in": "infrared", "gruneisen_parameter": 0.52, "slope_cm-1_per_GPa": 0.9, "kinetic_energy_and_motion": "O 82%"}, {"frequency_cm-1": 285, "symmetry": "Au", "allowed_in": "infrared", "gruneisen_parameter": 0.77, "slope_cm-1_per_GPa": 1.4, "kinetic_energy_and_motion": "Al 61%, O 38%"}, {"frequency_cm-1": 301, "symmetry": "Eu", "allowed_in": "infrared", "gruneisen_parameter": 0.72, "slope_cm-1_per_GPa": 1.3, "kinetic_energy_and_motion": "O 56%, Sb 23%, Al 20%"}, {"frequency_cm-1": 308, "symmetry": "Eu", "allowed_in": "infrared", "gruneisen_parameter": 0.43, "slope_cm-1_per_GPa": 0.8, "kinetic_energy_and_motion": "O 69%, Sb 18%"}, {"frequency_cm-1": 317, "symmetry": "Au", "allowed_in": "infrared", "gruneisen_parameter": 0.94, "slope_cm-1_per_GPa": 1.8, "kinetic_energy_and_motion": "O 81%"}, {"frequency_cm-1": 322, "symmetry": "Eg", "allowed_in": "Raman", "gruneisen_parameter": 0.66, "slope_cm-1_per_GPa": 1.3, "kinetic_energy_and_motion": "O 61%, Al 36%"}, {"frequency_cm-1": 323, "symmetry": "Ag", "allowed_in": "Raman", "gruneisen_parameter": 0.83, "slope_cm-1_per_GPa": 1.7, "kinetic_energy_and_motion": "O 64%, Al 31%"}, {"frequency_cm-1": 331, "symmetry": "Bg", "allowed_in": "Raman", "gruneisen_parameter": 0.78, "slope_cm-1_per_GPa": 1.6, "kinetic_energy_and_motion": "O 72%"}, {"frequency_cm-1": 356, "symmetry": "Bu", "allowed_in": "neither Raman nor infrared", "gruneisen_parameter": 1.25, "slope_cm-1_per_GPa": 2.8, "kinetic_energy_and_motion": "O 62%, Al 26%"}, {"frequency_cm-1": 360, "symmetry": "Eg", "allowed_in": "Raman", "gruneisen_parameter": 0.9, "slope_cm-1_per_GPa": 2.0, "kinetic_energy_and_motion": "Al 53%, O 41%"}, {"frequency_cm-1": 373, "symmetry": "Bg", "allowed_in": "Raman", "gruneisen_parameter": 1.2, "slope_cm-1_per_GPa": 2.8, "kinetic_energy_and_motion": "O 62%, Al 37%"}, {"frequency_cm-1": 376, "symmetry": "Ag", "allowed_in": "Raman", "gruneisen_parameter": 0.96, "slope_cm-1_per_GPa": 2.2, "kinetic_energy_and_motion": "O 79%, Al 18%"}, {"frequency_cm-1": 384, "symmetry": "Bu", "allowed_in": "neither Raman nor infrared", "gruneisen_parameter": 0.95, "slope_cm-1_per_GPa": 2.3, "kinetic_energy_and_motion": "O 92%; stretches Al–O"}, {"frequency_cm-1": 387, "symmetry": "Eu", "allowed_in": "infrared", "gruneisen_parameter": 0.86, "slope_cm-1_per_GPa": 2.1, "kinetic_energy_and_motion": "Al 53%, O 42%"}, {"frequency_cm-1": 396, "symmetry": "Au", "allowed_in": "infrared", "gruneisen_parameter": 0.9, "slope_cm-1_per_GPa": 2.2, "kinetic_energy_and_motion": "O 65%, Sb 24%"}, {"frequency_cm-1": 398, "symmetry": "Bu", "allowed_in": "neither Raman nor infrared", "gruneisen_parameter": 0.74, "slope_cm-1_per_GPa": 1.8, "kinetic_energy_and_motion": "O 65%, Al 35%"}, {"frequency_cm-1": 405, "symmetry": "Eu", "allowed_in": "infrared", "gruneisen_parameter": 0.88, "slope_cm-1_per_GPa": 2.2, "kinetic_energy_and_motion": "O 72%, Al 26%"}, {"frequency_cm-1": 406, "symmetry": "Au", "allowed_in": "infrared", "gruneisen_parameter": 0.9, "slope_cm-1_per_GPa": 2.3, "kinetic_energy_and_motion": "Al 43%, O 35%, Sb 22%; stretches Al–O"}, {"frequency_cm-1": 410, "symmetry": "Eg", "allowed_in": "Raman", "gruneisen_parameter": 1.25, "slope_cm-1_per_GPa": 3.2, "kinetic_energy_and_motion": "Al 54%, O 46%"}, {"frequency_cm-1": 425, "symmetry": "Bg", "allowed_in": "Raman", "gruneisen_parameter": 1.02, "slope_cm-1_per_GPa": 2.7, "kinetic_energy_and_motion": "Al 52%, O 33%, Sb 15%"}, {"frequency_cm-1": 432, "symmetry": "Eg", "allowed_in": "Raman", "gruneisen_parameter": 0.86, "slope_cm-1_per_GPa": 2.3, "kinetic_energy_and_motion": "O 88%; stretches Al–O"}, {"frequency_cm-1": 434, "symmetry": "Eu", "allowed_in": "infrared", "gruneisen_parameter": 1.14, "slope_cm-1_per_GPa": 3.1, "kinetic_energy_and_motion": "O 83%; stretches Al–O"}, {"frequency_cm-1": 436, "symmetry": "Au", "allowed_in": "infrared", "gruneisen_parameter": 1.25, "slope_cm-1_per_GPa": 3.4, "kinetic_energy_and_motion": "Al 59%, O 41%; stretches Al–O"}, {"frequency_cm-1": 436, "symmetry": "Ag", "allowed_in": "Raman", "gruneisen_parameter": 1.56, "slope_cm-1_per_GPa": 4.2, "kinetic_energy_and_motion": "O 68%, Al 25%; stretches Al–O"}, {"frequency_cm-1": 442, "symmetry": "Bg", "allowed_in": "Raman", "gruneisen_parameter": 0.96, "slope_cm-1_per_GPa": 2.6, "kinetic_energy_and_motion": "O 51%, Al 47%; stretches Al–O"}, {"frequency_cm-1": 448, "symmetry": "Bu", "allowed_in": "neither Raman nor infrared", "gruneisen_parameter": 1.62, "slope_cm-1_per_GPa": 4.5, "kinetic_energy_and_motion": "Al 65%, O 28%; stretches Al–O"}, {"frequency_cm-1": 460, "symmetry": "Ag", "allowed_in": "Raman", "gruneisen_parameter": 1.18, "slope_cm-1_per_GPa": 3.4, "kinetic_energy_and_motion": "O 66%, Al 30%; stretches Al–O"}, {"frequency_cm-1": 461, "symmetry": "Bg", "allowed_in": "Raman", "gruneisen_parameter": 1.07, "slope_cm-1_per_GPa": 3.0, "kinetic_energy_and_motion": "O 86%; stretches Al–O"}, {"frequency_cm-1": 466, "symmetry": "Eg", "allowed_in": "Raman", "gruneisen_parameter": 1.36, "slope_cm-1_per_GPa": 3.9, "kinetic_energy_and_motion": "O 52%, Al 41%; stretches Al–O"}, {"frequency_cm-1": 487, "symmetry": "Bg", "allowed_in": "Raman", "gruneisen_parameter": 1.05, "slope_cm-1_per_GPa": 3.1, "kinetic_energy_and_motion": "O 49%, Al 44%"}, {"frequency_cm-1": 493, "symmetry": "Bu", "allowed_in": "neither Raman nor infrared", "gruneisen_parameter": 1.09, "slope_cm-1_per_GPa": 3.3, "kinetic_energy_and_motion": "O 86%; stretches Al–O"}, {"frequency_cm-1": 496, "symmetry": "Au", "allowed_in": "infrared", "gruneisen_parameter": 1.9, "slope_cm-1_per_GPa": 5.8, "kinetic_energy_and_motion": "O 77%, Al 23%; stretches Al–O"}, {"frequency_cm-1": 498, "symmetry": "Ag", "allowed_in": "Raman", "gruneisen_parameter": 1.12, "slope_cm-1_per_GPa": 3.5, "kinetic_energy_and_motion": "Al 60%, O 38%"}, {"frequency_cm-1": 512, "symmetry": "Eu", "allowed_in": "infrared", "gruneisen_parameter": 1.77, "slope_cm-1_per_GPa": 5.6, "kinetic_energy_and_motion": "O 57%, Al 42%; stretches Al–O"}, {"frequency_cm-1": 516, "symmetry": "Ag", "allowed_in": "Raman", "gruneisen_parameter": 0.97, "slope_cm-1_per_GPa": 3.1, "kinetic_energy_and_motion": "O 51%, Al 39%"}, {"frequency_cm-1": 523, "symmetry": "Bg", "allowed_in": "Raman", "gruneisen_parameter": 1.24, "slope_cm-1_per_GPa": 4.0, "kinetic_energy_and_motion": "O 81%, Al 19%; stretches Al–O"}, {"frequency_cm-1": 529, "symmetry": "Au", "allowed_in": "infrared", "gruneisen_parameter": 1.54, "slope_cm-1_per_GPa": 5.0, "kinetic_energy_and_motion": "O 62%, Al 36%; stretches Al–O"}, {"frequency_cm-1": 532, "symmetry": "Eu", "allowed_in": "infrared", "gruneisen_parameter": 1.09, "slope_cm-1_per_GPa": 3.6, "kinetic_energy_and_motion": "O 71%, Al 28%; stretches Al–O"}, {"frequency_cm-1": 534, "symmetry": "Eg", "allowed_in": "Raman", "gruneisen_parameter": 1.27, "slope_cm-1_per_GPa": 4.2, "kinetic_energy_and_motion": "O 90%; stretches Al–O"}, {"frequency_cm-1": 550, "symmetry": "Eg", "allowed_in": "Raman", "gruneisen_parameter": 1.33, "slope_cm-1_per_GPa": 4.5, "kinetic_energy_and_motion": "O 81%, Al 19%; stretches Al–O"}, {"frequency_cm-1": 553, "symmetry": "Ag", "allowed_in": "Raman", "gruneisen_parameter": 1.16, "slope_cm-1_per_GPa": 4.0, "kinetic_energy_and_motion": "O 92%; stretches Al–O"}, {"frequency_cm-1": 563, "symmetry": "Bu", "allowed_in": "neither Raman nor infrared", "gruneisen_parameter": 1.71, "slope_cm-1_per_GPa": 5.9, "kinetic_energy_and_motion": "O 82%, Al 15%; stretches Al–O"}, {"frequency_cm-1": 585, "symmetry": "Eg", "allowed_in": "Raman", "gruneisen_parameter": 1.07, "slope_cm-1_per_GPa": 3.9, "kinetic_energy_and_motion": "O 93%; stretches Sb–O and Al–O"}, {"frequency_cm-1": 588, "symmetry": "Ag", "allowed_in": "Raman", "gruneisen_parameter": 0.93, "slope_cm-1_per_GPa": 3.4, "kinetic_energy_and_motion": "O 66%, Al 31%; stretches Al–O"}, {"frequency_cm-1": 590, "symmetry": "Eu", "allowed_in": "infrared", "gruneisen_parameter": 1.03, "slope_cm-1_per_GPa": 3.8, "kinetic_energy_and_motion": "O 68%, Al 30%; stretches Al–O and Sb–O"}, {"frequency_cm-1": 595, "symmetry": "Bu", "allowed_in": "neither Raman nor infrared", "gruneisen_parameter": 1.15, "slope_cm-1_per_GPa": 4.2, "kinetic_energy_and_motion": "O 84%; stretches Al–O and Sb–O"}, {"frequency_cm-1": 604, "symmetry": "Bg", "allowed_in": "Raman", "gruneisen_parameter": 0.79, "slope_cm-1_per_GPa": 2.9, "kinetic_energy_and_motion": "O 89%; stretches Sb–O"}, {"frequency_cm-1": 612, "symmetry": "Au", "allowed_in": "infrared", "gruneisen_parameter": 1.3, "slope_cm-1_per_GPa": 4.9, "kinetic_energy_and_motion": "O 95%; stretches Al–O"}, {"frequency_cm-1": 615, "symmetry": "Bg", "allowed_in": "Raman", "gruneisen_parameter": 0.82, "slope_cm-1_per_GPa": 3.1, "kinetic_energy_and_motion": "O 89%"}, {"frequency_cm-1": 618, "symmetry": "Ag", "allowed_in": "Raman", "gruneisen_parameter": 0.95, "slope_cm-1_per_GPa": 3.6, "kinetic_energy_and_motion": "O 98%; stretches Sb–O"}, {"frequency_cm-1": 631, "symmetry": "Eu", "allowed_in": "infrared", "gruneisen_parameter": 0.99, "slope_cm-1_per_GPa": 3.8, "kinetic_energy_and_motion": "O 81%, Al 16%; stretches Al–O and Sb–O"}, {"frequency_cm-1": 647, "symmetry": "Eg", "allowed_in": "Raman", "gruneisen_parameter": 1.02, "slope_cm-1_per_GPa": 4.1, "kinetic_energy_and_motion": "O 84%"}, {"frequency_cm-1": 653, "symmetry": "Ag", "allowed_in": "Raman", "gruneisen_parameter": 0.84, "slope_cm-1_per_GPa": 3.4, "kinetic_energy_and_motion": "O 83%; stretches Sb–O"}, {"frequency_cm-1": 664, "symmetry": "Eu", "allowed_in": "infrared", "gruneisen_parameter": 0.9, "slope_cm-1_per_GPa": 3.7, "kinetic_energy_and_motion": "O 85%; stretches Sb–O"}, {"frequency_cm-1": 665, "symmetry": "Au", "allowed_in": "infrared", "gruneisen_parameter": 0.72, "slope_cm-1_per_GPa": 3.0, "kinetic_energy_and_motion": "O 93%; stretches Sb–O"}, {"frequency_cm-1": 687, "symmetry": "Bu", "allowed_in": "neither Raman nor infrared", "gruneisen_parameter": 1.07, "slope_cm-1_per_GPa": 4.5, "kinetic_energy_and_motion": "O 82%, Al 17%; stretches Al–O"}, {"frequency_cm-1": 703, "symmetry": "Bg", "allowed_in": "Raman", "gruneisen_parameter": 1.04, "slope_cm-1_per_GPa": 4.5, "kinetic_energy_and_motion": "O 78%, Al 19%; stretches Al–O"}, {"frequency_cm-1": 712, "symmetry": "Ag", "allowed_in": "Raman", "gruneisen_parameter": 1.27, "slope_cm-1_per_GPa": 5.6, "kinetic_energy_and_motion": "O 95%; stretches Sb–O and Al–O"}, {"frequency_cm-1": 724, "symmetry": "Bg", "allowed_in": "Raman", "gruneisen_parameter": 1.26, "slope_cm-1_per_GPa": 5.7, "kinetic_energy_and_motion": "O 93%; stretches Sb–O and Al–O"}, {"frequency_cm-1": 727, "symmetry": "Bu", "allowed_in": "neither Raman nor infrared", "gruneisen_parameter": 1.18, "slope_cm-1_per_GPa": 5.3, "kinetic_energy_and_motion": "O 92%; stretches Sb–O and Al–O"}, {"frequency_cm-1": 744, "symmetry": "Au", "allowed_in": "infrared", "gruneisen_parameter": 1.34, "slope_cm-1_per_GPa": 6.2, "kinetic_energy_and_motion": "O 96%; stretches Al–O and Sb–O"}, {"frequency_cm-1": 752, "symmetry": "Eg", "allowed_in": "Raman", "gruneisen_parameter": 1.28, "slope_cm-1_per_GPa": 5.9, "kinetic_energy_and_motion": "O 90%; stretches Al–O"}, {"frequency_cm-1": 763, "symmetry": "Ag", "allowed_in": "Raman", "gruneisen_parameter": 1.3, "slope_cm-1_per_GPa": 6.1, "kinetic_energy_and_motion": "O 98%; stretches Sb–O and Al–O"}, {"frequency_cm-1": 768, "symmetry": "Eu", "allowed_in": "infrared", "gruneisen_parameter": 1.17, "slope_cm-1_per_GPa": 5.5, "kinetic_energy_and_motion": "O 91%; stretches Al–O and Sb–O"}, {"frequency_cm-1": 787, "symmetry": "Eu", "allowed_in": "infrared", "gruneisen_parameter": 1.19, "slope_cm-1_per_GPa": 5.8, "kinetic_energy_and_motion": "O 90%; stretches Sb–O and Al–O"}, {"frequency_cm-1": 829, "symmetry": "Bg", "allowed_in": "Raman", "gruneisen_parameter": 1.24, "slope_cm-1_per_GPa": 6.3, "kinetic_energy_and_motion": "O 87%; stretches Al–O and Sb–O"}], "bulk_modulus_GPa": 162, "percent_change_of_axes_for_1_percent_of_volume": {"a": 0.38, "c": 0.23}}, "ground_state": {"method": "r²SCAN", "program": "dft", "energy_above_hull_meV_per_atom": 0, "magnetic_order": "none"}, "notes_on_the_results": {"notes": ["A separate calculation of its harmonic spectrum, by frozen waves, found no imaginary mode at its own wavevectors."]}, "run_times": {"this_property": ["r²SCAN relaxation in a fixed cell, 5 runs (38 atoms, 96 k-points): from 15 s (2 steps) to 34 s (5 steps) on 16 vCPUs (AMD EPYC), summing to 1.9 min.", "r²SCAN DFPT Γ-point phonons with their ground state, 3 runs (38 atoms, 3×3×3 k-mesh): 49 to 79 s each on 16 vCPUs (AMD EPYC), summing to 3.2 min.", "Together these used 82 vCPU-minutes."]}}